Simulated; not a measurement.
{"fragment": "Rh(acac)(cod)", "formula": "RhC13H19O2", "covered_by": "CH3*, 10 in the cell, or 5.6 a nm²", "abbreviations": {"acac": "acetylacetonate, C5H7O2", "cod": "1,5-cyclooctadiene, C8H12"}, "face": "Rh(211)", "about": "Part of a network of reactions for the thermal atomic layer deposition of Rh on itself. The slab was cut from the crystal at rev-vdW-DF2's lattice (a = 3.811 Å), and is 8.4 Å thick, with its lowest 50% of atoms held. It has (111) terraces three atoms wide, between (100) steps. In rev-vdW-DF2's tests of this slab with Cl, CO and an adatom, a finer k-mesh than the energies' moved an energy of adsorption by up to 0.02 eV (1.3%), a wider cell (where the site was the same) by 0.006 eV (0.4%), and more held layers by 0.03 eV (1.7%), where the percentages are of those energies' mean size. The clean slab has no moment in rev-vdW-DF2, but r²SCAN+rVV10 has a magnetic state that is 2 meV an atom lower, which isn't used.", "method": "Plane-wave PAW DFT in our DFT code. rev-vdW-DF2 made the structures and vibrations, from starts that learned potentials proposed, and r²SCAN+rVV10, optB88-vdW and RPBE are single points on those structures. optB88-vdW is close kin to rev-vdW-DF2, so their agreement shows little. RPBE has no dispersion, so it binds large fragments too weakly, to the slab and to each other. A star marks what is adsorbed. Energies are electronic, with no zero-point energy unless they say so. PET-MAD ran with D3 dispersion. The slab is Rh120, with its lowest 60 atoms held, in a cell of 1.78 nm² by 30 Å, with a dipole correction. Its k-mesh is 2×2 shifted for structures and 2×2 shifted for energies, which are extrapolated from a Gaussian smearing of 0.2 eV. Each energy had a search for lower electronic states. rev-vdW-DF2's also tested for a magnet, and the other methods have spin only where it found one. In a bond or a structure the slab's atoms are marked (s) and the layer's (l), and z is from the slab's highest atom under the layer alone. Atoms count as bonded within 1.22 times the sum of their covalent radii plus 0.1 Å, and hollows of different stacking aren't told apart. Wavenumbers are with the slab held still, so by the reduced mass the stretch of a bond to one of its atoms is too low, by up to about half where that atom is much the lighter. The layer is held still too, so the stretch of a heavy atom's bond to one of its light atoms can be several times too low. The layer's copies are spectators, and whatever the equation names is added to them. Every structure has that same count, which stay whole on the slab but are arranged anew, and its energy is taken against the layer alone, as its own search arranged it, which needn't be the lowest way. What is added can squeeze the spectators into the rest of a small cell, which can cost more than on a wide face at this coverage. Only a metal atom that is added, bare or in a complex, may bond to spectators, and not if one of its ligands is their like. Any other bond to one counts as another species, and so as another step. Whether such a layer would form, or last at a process's temperature, isn't tested here.", "the_layer_alone_in_rev-vdW-DF2": {"copies_by_their_bonds": {"C to 1 Rh": 6, "C to 2 Rh; H to 1 Rh": 4}}, "known_errors": ["Against 9 binding energies of H, O and small molecules on Ru, Rh and Ir, derived from measurements, the mean absolute error was 0.33 eV (29% of the mean size) in rev-vdW-DF2, 0.49 (43%) in r²SCAN+rVV10, 0.33 (29%) in optB88-vdW and 0.29 (25%) in RPBE. In rev-vdW-DF2, all of them were too strong. RPBE's error is mostly that of NH₃ and two alkanes, which it binds too weakly or not at all. In rev-vdW-DF2, 7 differences between them of over 0.2 eV (0.61 on average) were 25% off, and 100% had the right sign. So rev-vdW-DF2 missed our pass mark (0.2 eV and 25%, with differences under 50% off and 85% right in sign). Trends between faces are barely tested. No measured case had a halogen, a precursor or a large ligand, or was on Mo or a compound.", "In all 26 whole reactions that were checked against tabulated enthalpies (of metal halides, carbonyls and RuO₄), all four methods put the way from the gaseous precursor to the film too far uphill, by a mean 1.6 to 1.9 eV a molecule (47% to 57% of the mean size). Their spread doesn't show this error, and how it's shared among the steps is unknown.", "That check is of clean faces. Among spectators only two values were checked, water's binding among O on Ru and CO's barrier to burning among O on Rh (with 0.44 of a layer, against the measured 0.5), and the mean absolute error was 0.18 eV (20% of the mean size) in rev-vdW-DF2, 0.33 (37%) in r²SCAN+rVV10, 0.18 (21%) in optB88-vdW and 0.27 (30%) in RPBE. These are too few for a pass.", "A lower arrangement may exist. A fragment that is no step's reactant has seldom had such a start.", "Of 161 random states and tops on covered faces, a search twice as long from another seed found one lower by over 0.1 eV for 29 (18%), by 1.12 eV at most, and only a higher one for 25. It found one for 1 of the 2 that had none.", "In 14 random cases with no spin in the narrower cells, VASP's r²SCAN+rVV10 gave the saddles' heights over their two ends within 0.008 eV of this program's on average (1.0% of their mean size), and 0.04 eV at worst."], "search": "The learned potential PET-MAD relaxed 56 starts, and then 32 changes to the lowest. The starts brought the free molecule down onto the layer or into a hole in it, or took its poses from the clean face, so a lower form may lie behind a barrier. One more had DFT's state on the clean face, held while the spectators settled. Another learned potential relaxed the lowest again. DFT relaxed 6 of the proposed structures.", "reaction": "Rh(acac)(cod)(g) → Rh(acac)(cod)*", "its_energy_eV": {"covered": {"rev-vdW-DF2": -0.97, "r²SCAN+rVV10": -1.62, "optB88-vdW": -1.11, "RPBE": 3.7, "range": "5.32 eV, 288% of their mean size (0.65 eV without RPBE)", "signs": "differ, but only by RPBE's"}, "clean": {"rev-vdW-DF2": -3.51, "r²SCAN+rVV10": -4.26, "optB88-vdW": -3.45, "RPBE": -0.16}}, "rise_from_the_clean_face_eV": {"rev-vdW-DF2": 2.54, "r²SCAN+rVV10": 2.63, "optB88-vdW": 2.34, "RPBE": 3.86, "range": "1.52 eV, 53% of their mean size (0.29 eV without RPBE)", "signs": "agree"}, "entrance": "PET-MAD pressed the molecule through the layer onto the slab and lifted it off in several ways, and DFT relaxed only the highest point of the lowest one or two, with the height of its centre held and springs that keep its bonds from stretching far, which can raise it. A point whose layer then moved by over 0.8 Å is passed over, so the easiest way in may be lower. It lay 4.9 Å from the slab, and at -0.37 eV against the free molecule in rev-vdW-DF2. So no clear barrier over the gas was seen, but the potential may hide one further in. The layer moved by up to 0.6 Å in that relaxation, so a point further in may lie higher.", "in_rev-vdW-DF2": {"bonded": "Rh to 5 Rh; C to 1 Rh (×2); O to 1 Rh (×2); C to 2 Rh; H to 1 Rh", "bonded_on_the_clean_face": "Rh to 5 Rh; C to 1 Rh (×4); O to 1 Rh (×2); H to 1 Rh", "bonds_to_the_slab_Å": {"Rh1–Rh(s)": [2.68, 2.7, 2.84, 2.88, 2.93], "C6–Rh(s)": [2.2], "O7–Rh(s)": [2.13], "C8–Rh(s)": [2.21], "O15–Rh(s)": [2.08], "C18–Rh(s)": [2.12, 2.52], "H19–Rh(s)": [1.9]}, "own_bonds_Å": {"C2–C6": 1.5, "Rh1–O7": 2.32, "C6–O7": 1.35, "C6–C8": 1.45, "C8–C10": 1.43, "C10–C11": 1.51, "C10–O15": 1.27, "Rh1–C16": 2.08, "C16–C18": 1.49, "C18–H19": 1.16, "C18–C20": 1.52, "C20–C23": 1.54, "Rh1–C26": 2.23, "C23–C26": 1.51, "Rh1–C28": 2.16, "C26–C28": 1.41, "C28–C30": 1.51, "C16–C33": 1.53, "C30–C33": 1.54}, "bader_charge_e": -0.47, "bader_charges_e": {"Rh1": 0.33, "C2": 0.02, "C6": 0.55, "O7": -1.02, "C8": -0.12, "C10": 0.8, "C11": 0.0, "O15": -1.08, "C16": -0.06, "C18": -0.14, "C20": 0.04, "C23": 0.04, "C26": -0.09, "C28": -0.07, "C30": 0.05, "C33": 0.04}, "work_function_eV": {"the_layer_alone": 4.57, "with_it": 4.08}, "wavenumbers_cm-1": "71 78 84 86 90 98 102 118 133 142 149 186 191 205 230 234 248 261 265 287 304 315 349 361 392 402 438 479 487 519 521 561 569 628 637 676 758 784 792 815 818 852 861 868 903 927 941 954 957 964 979 981 992 1006 1033 1047 1081 1130 1135 1146 1175 1192 1198 1205 1221 1238 1243 1258 1294 1303 1325 1330 1333 1337 1354 1391 1408 1408 1416 1417 1418 1421 1430 1447 1466 1470 2333 2847 2880 2896 2897 2906 2916 2936 2954 2966 2969 2992 2992 3008 3045 3045 3054 3085 3094", "to_the_nearest_spectators_Å": ["H5–H(l) 1.94", "H3–H(l) 1.98", "H27–H(l) 2.03"], "structure_Å": "Rh1 0.00 0.00 1.10; C2 2.81 -1.75 2.34; H3 3.62 -2.48 2.31; H4 2.50 -1.62 3.39; H5 1.95 -2.12 1.76; C6 3.25 -0.42 1.79; O7 2.25 0.42 1.45; C8 4.55 0.04 2.23; H9 5.12 -0.72 2.79; C10 4.93 1.38 2.55; C11 5.99 1.59 3.61; H12 5.58 1.32 4.60; H13 6.32 2.63 3.62; H14 6.85 0.92 3.42; O15 4.40 2.41 2.03; C16 -0.29 1.93 1.82; H17 0.22 2.54 1.05; C18 -1.76 2.12 1.73; H19 -1.93 3.26 1.61; C20 -2.56 1.67 2.94; H21 -2.14 2.17 3.84; H22 -3.60 2.03 2.86; C23 -2.57 0.14 3.14; H24 -2.76 -0.08 4.21; H25 -3.43 -0.26 2.59; C26 -1.35 -0.65 2.74; H27 -1.59 -1.71 2.55; C28 -0.05 -0.42 3.21; H29 0.57 -1.30 3.35; C30 0.29 0.80 4.05; H31 -0.49 0.94 4.82; H32 1.23 0.62 4.59; C33 0.42 2.06 3.16; H34 1.49 2.22 2.95; H35 0.06 2.96 3.69; Rh(s) -0.14 1.35 -1.44; Rh(s) 0.41 -1.29 -1.40; Rh(s) 2.27 0.50 -0.68; Rh(s) -2.29 0.97 0.03; Rh(s) -1.75 -1.69 -0.02; Rh(s) 4.62 -0.44 0.07; Rh(s) 4.17 2.28 -0.03; Rh(s) -2.81 3.57 -0.05; H(l) 2.18 -4.04 1.56; H(l) 5.23 -3.61 2.59; H(l) -3.40 -2.31 1.85"}, "run_times": ["a search for a fragment's layers with the learned potential PET-MAD (240 atoms): 11,881 s on 16 vCPUs (Intel Xeon).", "anneals by molecular dynamics, and relaxations with a learned potential, and not DFT (160 atoms): 40 s on one shared H100.", "relaxations with a learned potential, and not DFT, 2 runs (160 to 195 atoms): 2 to 6 s each on one shared H100.", "rev-vdW-DF2 relaxation of a slab in our DFT code, 10 runs (160 to 195 atoms): 486 to 2,025 s each on 16 vCPUs (AMD EPYC, Intel Xeon).", "rev-vdW-DF2 single point on a slab in our DFT code, with a search for lower electronic states, 6 runs (160 to 195 atoms): 146 to 1,643 s each on 16 vCPUs (AMD EPYC, Intel Xeon).", "a search for a fragment's poses with the learned potential PET-MAD (155 atoms): 2,779 s on 16 vCPUs (AMD EPYC).", "a search for a fragment's poses among spectators with the learned potential PET-MAD (195 atoms): 2,829 s on 16 vCPUs (AMD EPYC).", "a search for spectators' places around a held fragment with the learned potential PET-MAD (195 atoms): 377 s on 16 vCPUs (AMD EPYC).", "r²SCAN+rVV10 single point on a slab in our DFT code, with a search for lower electronic states, 4 runs (160 to 195 atoms): 310 to 456 s each on 16 vCPUs (AMD EPYC, Intel Xeon).", "optB88-vdW single point on a slab in our DFT code, with a search for lower electronic states, 4 runs (160 to 195 atoms): 125 to 478 s each on 16 vCPUs (AMD EPYC, Intel Xeon).", "RPBE single point on a slab in our DFT code, with a search for lower electronic states, 4 runs (160 to 195 atoms): 100 to 212 s each on 16 vCPUs (AMD EPYC, Intel Xeon).", "rev-vdW-DF2 force constants of an adsorbate by finite differences in our DFT code, 6 runs (195 atoms): 1,778 to 4,845 s each on 16 vCPUs (AMD EPYC, Intel Xeon).", "rev-vdW-DF2 relaxation with a molecule's height held in our DFT code, with the learned potential PET-MAD choosing the steps, 2 runs (195 atoms): 1,020 to 1,815 s each on 16 vCPUs (AMD EPYC).", "a run of our DFT code that needed more memory (195 atoms): 1,862 s on 16 vCPUs (Intel Xeon).", "rev-vdW-DF2 single point on a slab in our DFT code, with a search for lower electronic states (195 atoms): 911 s on 32 vCPUs (Intel Xeon)."]}